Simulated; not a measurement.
{"formula": "Ca2Mg5Si8O22F2", "space_group": "C2/m", "property": "phonon spectrum", "method": {"name": "harmonic phonons by finite displacements in r²SCAN", "program": "The DFT code for the forces and phonopy 4.13 for the interpolation, with our own scripts for the force constants and sums", "known_error": "In our tests of r²SCAN on insulators without moments, the highest optical frequency at Γ, without any longitudinal shift, was typically 1.3% from the measured one (91 crystals) and the entropy at 298 K 1.2% (62), with nine in ten within about 6 and 4%, but one soft polar mode was 30% too low."}, "notes": ["The force constants are from frozen waves at 6 distinct wavevectors, on a superlattice that is at least 10 Å across.", "The LO–TO splitting is from Born charges and ε∞ found by perturbation theory with r²SCAN.", "The optical frequencies at Γ are without the shift of the longitudinal modes.", "The sums over the modes are given whether or not the crystal survives to each temperature, and leave out anharmonicity and thermal expansion.", "An instability between the calculated wavevectors could be missed, as could a weak one to a uniform strain.", "The Debye temperature is that of a Debye spectrum with the same mean frequency, and can lie far from the usual one, which rests on the sound waves.", "The dispersion's lines are in the reciprocal axes of the conventional cell, and run from Γ up to the wave that doubles the primitive cell. A point with * is interpolated, which is least sure for the lowest branches, and can make a real mode imaginary. At ζ = 0 the longitudinal modes have their shift for that direction. Only the lowest and the highest modes are listed, and … stands for the rest.", "Wavevectors q are in the reciprocal axes of the conventional cell. After ≡ comes the shortest equivalent one.", "The remaining notes are on the crystal's structure and ground state.", "The gap in r²SCAN is typically 20 to 30% too narrow, by our tests."], "values": {"has_imaginary_modes": false, "highest_frequency_cm-1": 1177, "optical_frequencies_at_gamma_cm-1": [85, 121, 122, 126, 136, 142, 154, 161, 163, 169, 177, 182, 185, 196, 214, 214, 221, 223, 225, 231, 238, 240, 248, 249, 249, 259, 262, 274, 284, 284, 291, 300, 302, 304, 304, 304, 318, 320, 323, 335, 339, 341, 347, 348, 349, 352, 358, 358, 361, 366, 367, 376, 385, 386, 388, 396, 403, 407, 410, 414, 416, 431, 438, 439, 440, 460, 466, 475, 478, 494, 501, 502, 507, 509, 516, 518, 523, 532, 536, 536, 538, 585, 655, 658, 671, 673, 735, 745, 748, 752, 757, 767, 902, 909, 917, 926, 941, 959, 960, 961, 962, 970, 989, 1023, 1027, 1033, 1041, 1041, 1053, 1062, 1087, 1093, 1114, 1139], "highest_longitudinal_frequency_at_gamma_cm-1": 1177, "frequencies_at_zone_boundary_cm-1": {"q = (1, 0, 0) ≡ (0, 1, 0)": [54, 78, 78, 98, 120, 121, 125, 134, 138, 145, 148, 153, 161, 162, 186, 187, 194, 199, 205, 209, 225, 227, 236, 236, 253, 258, 259, 262, 264, 272, 273, 277, 280, 285, 290, 294, 296, 301, 307, 316, 319, 322, 340, 344, 349, 349, 350, 356, 356, 358, 365, 367, 372, 375, 376, 382, 383, 384, 386, 400, 407, 416, 419, 421, 428, 437, 444, 447, 461, 468, 469, 479, 489, 494, 511, 515, 518, 520, 521, 523, 524, 547, 554, 578, 581, 639, 669, 676, 677, 739, 742, 746, 750, 758, 769, 909, 910, 916, 930, 942, 960, 960, 962, 963, 971, 1010, 1017, 1027, 1028, 1037, 1043, 1065, 1069, 1076, 1116, 1140, 1173], "q = (1/2, 1/2, 0)": [62, 73, 88, 100, 110, 118, 119, 125, 137, 147, 152, 157, 159, 179, 190, 190, 192, 200, 213, 215, 220, 221, 232, 239, 240, 250, 253, 260, 261, 263, 274, 278, 288, 298, 299, 301, 303, 310, 310, 312, 314, 327, 329, 339, 341, 346, 349, 352, 354, 362, 363, 365, 365, 376, 380, 385, 386, 392, 396, 398, 405, 408, 421, 422, 433, 434, 444, 445, 466, 473, 475, 485, 488, 498, 505, 511, 517, 518, 524, 524, 529, 530, 543, 556, 578, 649, 657, 671, 684, 738, 741, 750, 751, 758, 766, 908, 911, 918, 924, 953, 959, 962, 962, 963, 984, 1015, 1023, 1027, 1031, 1044, 1046, 1065, 1071, 1084, 1114, 1132, 1139], "q = (1, 0, 1/2) ≡ (0, 1, 1/2)": [82, 111, 117, 127, 133, 135, 154, 164, 167, 176, 189, 193, 197, 209, 211, 211, 215, 222, 223, 229, 232, 235, 240, 249, 251, 253, 254, 261, 262, 272, 272, 283, 288, 290, 294, 296, 296, 304, 310, 313, 314, 324, 327, 330, 330, 338, 340, 344, 350, 356, 356, 356, 361, 376, 376, 378, 385, 392, 396, 396, 412, 416, 418, 419, 430, 431, 438, 442, 445, 448, 465, 476, 478, 480, 486, 511, 523, 535, 546, 550, 561, 565, 569, 576, 586, 644, 661, 668, 673, 679, 688, 694, 709, 793, 809, 903, 912, 912, 930, 958, 979, 979, 994, 998, 999, 1018, 1026, 1026, 1040, 1046, 1051, 1055, 1064, 1077, 1083, 1125, 1133], "q = (1/2, 1/2, 1/2)": [97, 104, 127, 129, 140, 142, 155, 156, 173, 173, 176, 181, 191, 199, 207, 212, 215, 220, 224, 225, 232, 232, 233, 244, 246, 262, 265, 269, 274, 278, 281, 282, 285, 289, 295, 295, 299, 306, 310, 313, 316, 323, 328, 329, 332, 336, 339, 341, 349, 353, 354, 359, 361, 372, 374, 380, 382, 391, 391, 405, 407, 409, 419, 419, 432, 435, 438, 442, 444, 446, 465, 468, 478, 487, 496, 510, 528, 540, 544, 546, 552, 561, 576, 586, 587, 646, 660, 662, 669, 676, 690, 693, 711, 794, 808, 902, 904, 924, 926, 951, 973, 984, 994, 996, 1007, 1019, 1020, 1038, 1038, 1049, 1054, 1056, 1060, 1070, 1086, 1120, 1134], "q = (0, 0, 1/2)": [106, 117, 122, 135, 142, 149, 154, 159, 166, 173, 183, 185, 191, 199, 200, 202, 205, 213, 225, 235, 237, 238, 241, 243, 247, 248, 249, 262, 274, 280, 282, 284, 288, 293, 296, 298, 303, 304, 307, 312, 318, 319, 321, 323, 334, 335, 343, 343, 347, 356, 361, 363, 367, 374, 376, 381, 390, 390, 393, 395, 400, 405, 410, 420, 423, 436, 440, 447, 448, 452, 464, 469, 476, 479, 489, 512, 527, 542, 549, 552, 557, 562, 568, 584, 593, 649, 656, 660, 670, 676, 690, 696, 706, 795, 809, 900, 911, 914, 931, 958, 976, 983, 995, 997, 1009, 1011, 1025, 1026, 1044, 1049, 1051, 1059, 1059, 1074, 1086, 1126, 1127]}, "dispersion_cm-1": {"(ζ, 0, 0)": {"ζ = 0": [0, 0, 0, 85, 121, 122, 126, 142, 147, 156, 161, 163, 169, 180, 182, 185, 196, "…", 1087, 1093, 1097, 1114, 1139], "ζ = 1/2*": [68, 75, 87, 93, 100, 113, 119, 138, 145, 147, 153, 154, 166, 174, 180, "…", 1076, 1077, 1117, 1127, 1140], "ζ = 1": [54, 78, 78, 98, 120, 121, 125, 134, 138, 145, 148, 153, 161, 162, 186, "…", 1069, 1076, 1116, 1140, 1173]}, "(0, ζ, 0)": {"ζ = 0": [0, 0, 0, 85, 121, 122, 126, 136, 142, 154, 161, 163, 169, 177, 182, 186, 196, "…", 1062, 1087, 1114, 1128, 1177], "ζ = 1/2*": [35, 46, 73, 86, 109, 122, 126, 130, 139, 152, 157, 159, 162, 178, 189, "…", 1063, 1081, 1115, 1134, 1175], "ζ = 1": [54, 78, 78, 98, 120, 121, 125, 134, 138, 145, 148, 153, 161, 162, 186, "…", 1069, 1076, 1116, 1140, 1173]}, "(0, 0, ζ)": {"ζ = 0": [0, 0, 0, 85, 121, 122, 126, 142, 147, 155, 161, 163, 169, 177, 182, 185, 196, "…", 1086, 1087, 1093, 1114, 1139], "ζ = 1/4*": [73, 79, 110, 115, 139, 146, 146, 152, 171, 175, 179, 182, 186, 187, 195, "…", 1069, 1079, 1089, 1119, 1134], "ζ = 1/2": [106, 117, 122, 135, 142, 149, 155, 159, 166, 173, 183, 185, 191, 199, 200, "…", 1059, 1074, 1086, 1126, 1127]}}, "density_of_states": {"bin_width_cm-1": 100, "percent_of_modes": [2, 11, 18, 19, 12, 10, 4, 4, 0, 8, 8, 2]}, "mean_frequency_cm-1": 490, "mean_frequency_by_element_cm-1": {"Ca": 214, "Mg": 344, "Si": 598, "O": 527, "F": 299}, "debye_temperature_of_the_mean_frequency_K": 940, "widest_gap_cm-1": 89, "branch_groups": [{"branches": 85, "range_cm-1": [0, 596], "kinetic_energy_percent": {"O": 54, "Mg": 17, "Si": 14}}, {"branches": 10, "range_cm-1": [637, 810], "kinetic_energy_percent": {"Si": 54, "O": 44}}, {"branches": 4, "range_cm-1": [899, 932], "kinetic_energy_percent": {"O": 71, "Si": 29}}, {"branches": 18, "range_cm-1": [941, 1177], "kinetic_energy_percent": {"O": 70, "Si": 30}}], "zero_point_energy_meV_per_atom": 91.2, "vibrational_free_energy_meV_per_atom": {"50 K": 91, "100 K": 90, "200 K": 85, "298 K": 74, "600 K": 8, "1000 K": -132}, "vibrational_entropy_J_per_K_mol_atoms": {"50 K": 0.4, "100 K": 2.4, "200 K": 8.3, "298 K": 13.9, "600 K": 27.4, "1000 K": 39.0}, "isochoric_heat_capacity_J_per_K_mol_atoms": {"50 K": 1.2, "100 K": 5.1, "200 K": 12.1, "298 K": 16.3, "600 K": 21.7, "1000 K": 23.6}, "isochoric_specific_heat_at_298_K_J_per_g_K": 0.777, "mean_on_site_force_constant_N_per_m": {"Ca": 133, "Mg": 188, "Si": 758, "O": 349, "F": 109}, "rms_displacement_along_one_axis_at_298_K_Å": {"Ca": 0.087, "Mg": 0.072, "Si": 0.063, "O": 0.079, "F": 0.084}, "rms_displacement_along_one_axis_at_0_K_Å": {"Ca": 0.049, "Mg": 0.049, "Si": 0.04, "O": 0.054, "F": 0.058}, "rms_displacement_by_axis_at_298_K_Å": {"Ca": {"a": 0.087, "b": 0.077, "c": 0.085}, "Mg": {"a": 0.076, "b": 0.07, "c": 0.068}, "Si": {"a": 0.064, "b": 0.064, "c": 0.06}, "O": {"a": 0.077, "b": 0.081, "c": 0.079}, "F": {"a": 0.086, "b": 0.084, "c": 0.083}}}, "measured": ["Measured: standard entropy 541.4 J/(mol K), or 13.88 J/(K·mol of atoms) (fluor-tremolite, 298 K).", "Measured: standard entropy 541.4 J/(mol K) (fluor-tremolite, 298 K)."], "structure": {"cell": {"a": 9.82, "b": 17.998, "c": 5.268, "beta": 104.65}, "sites": [["Ca", "4g", 0, 0.2779, 0], ["Mg", "2c", 0, 0, 0.5], ["Mg", "4g", 0, 0.0883, 0], ["Mg", "4h", 0, 0.1762, 0.5], ["Si", "8j", 0.2111, 0.3289, 0.6957], ["Si", "8j", 0.218, 0.4163, 0.2029], ["O", "4i", 0.3405, 0, 0.7926], ["O", "8j", 0.1124, 0.0848, 0.718], ["O", "8j", 0.1185, 0.1698, 0.2244], ["O", "8j", 0.1354, 0.2512, 0.7081], ["O", "8j", 0.1527, 0.3647, 0.3989], ["O", "8j", 0.1551, 0.3807, 0.9117], ["F", "4i", 0.1017, 0, 0.2121]], "relaxed_in": "r²SCAN", "starting_structure": "a measured one from the Crystallography Open Database"}, "ground_state": {"method": "r²SCAN", "program": "dft", "energy_above_hull_meV_per_atom": 0, "magnetic_order": "none"}, "notes_on_the_results": {"notes": ["The zone's boundary is listed only where a wave doubles the cell. The softest mode there has 52% of its kinetic energy on O, 28% on Si and 10% on Mg, and moves the atoms mostly along a. O moves furthest."]}, "run_times": {"this_property": ["r²SCAN single point, 282 runs: from 17 s (39 atoms, 40 k-points) to 53 s (78 atoms, 20 k-points) on 16 vCPUs (AMD EPYC), summing to 2.7 h.", "r²SCAN DFPT permittivity and Born charges with their ground state (39 atoms, 24 k-points, further k-points of its own for the field's response): 40 s on 16 vCPUs (AMD EPYC).", "phonopy, phonon spectrum and thermal properties from given force constants (39 atoms): 20 s on 4 vCPUs (AMD EPYC).", "phonopy, phonon density of states from given force constants (39 atoms): 10 s on 4 vCPUs (AMD EPYC).", "phonopy, phonon dispersion from given force constants (39 atoms): 3 s on 4 vCPUs (AMD EPYC).", "Together these used 43 vCPU-hours."]}}